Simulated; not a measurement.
{"formula": "Ga2AlAsSe3", "space_group": "Cm", "property": "surface energy and band edges", "of": {"face": "(0 1 0)", "termination": "Ga2AlAsSe3, with Ga2AlAsSe3 at 1.94 Å beneath it as cut"}, "method": {"name": "r²SCAN+rVV10 on a slab, with HSE06 for the band edges that are marked so", "program": "dft", "known_error": "In our tests on ten faces, ionisation energies were on average 0.4 eV off in HSE06 and 0.8 in r²SCAN, and up to 1.1 and 1.7 too low (MgO), and seven faces' affinities 0.3 and 0.4 eV off on average, and up to 0.9 and 1.2; the surface energy is untested."}, "notes": ["The cut breaks 2.3 Al–Se (2.46 Å), 2.3 Ga–As (2.44 Å) and 2.3 Ga–Se (2.45 Å) bonds per nm², for the two new faces together.", "The slab is bare and stoichiometric. A learned potential (PET-OMat) chose its cut and starting positions, from which r²SCAN+rVV10 relaxed it, with its middle held. A reconstruction may have been missed."], "caution": "Some of these results are doubtful; see the notes after them.", "values": {"surface_energy_J_per_m2": 0.62, "ionisation_energy_eV": 5.32, "electron_affinity_eV": 4.46, "ionisation_energy_hse06_eV": 5.61, "electron_affinity_hse06_eV": 4.24, "gap_at_face_eV": 0.86, "tensile_surface_stress_averaged_over_directions_N_per_m": 0.2, "outer_atoms_move_out_from_slab_middle_A": {"Ga": {"least": -0.43, "greatest": -0.32}, "Se": {"least": 0.02, "greatest": 0.93}, "Al": -0.45, "As": 0.28}}, "structure": {"cell": {"a": 13.002, "b": 3.873, "c": 6.789, "beta": 99.18}, "sites": [["Ga", "2a", 0, 0, 0], ["Ga", "2a", 0.4921, 0, 0.5077], ["Al", "2a", 0.2289, 0, 0.7672], ["As", "2a", 0.4212, 0, 0.8173], ["Se", "2a", 0.1817, 0, 0.0811], ["Se", "2a", 0.681, 0, 0.548], ["Se", "2a", 0.9214, 0, 0.3102]], "relaxed_in": "r²SCAN+rVV10", "starting_structure": "a calculated one, made by putting other elements into a structure from the Materials Project or the Crystallography Open Database and relaxing it with the learned potential PET-OMat", "slab": {"atoms": 63, "thickness_A": 17.4, "surface_cell": {"a": 6.79, "b": 13.0, "gamma": 80.8}}}, "ground_state": {"method": "r²SCAN+rVV10", "program": "dft", "energy_above_hull_meV_per_atom": 28, "magnetic_order": "none"}, "notes_on_the_results": {"notes": ["Relaxing moves Se atoms by up to 1.2 Å, so the values are of a face that has rearranged, and may no longer end as it was cut.", "The remaining notes are on the crystal's structure and ground state.", "At its size, the gap in r²SCAN+rVV10 is typically 20 to 40% too narrow, by our tests, and can be under half the real one."]}, "run_times": {"this_property": ["The learned potential PET-OMat, first guess at the structure, which DFT may not use (7 atoms): 9 s on 4 vCPUs (Intel Xeon).", "The learned potential PET-OMat, screening and relaxations of candidate slabs, 3 runs (at most 128 atoms): from 53 s (1 face) to 3.5 min (15 faces) on 16 vCPUs (AMD EPYC), summing to 5.2 min.", "r²SCAN+rVV10 relaxation in a fixed cell, 5 runs (cell with vacuum): from 42 s (21 atoms, 18 k-points, 6 steps) to 1.7 min (42 atoms, 8 k-points, 6 steps) on 16 vCPUs, summing to 5.9 min.", "r²SCAN+rVV10 relaxation in a fixed cell (28 atoms, 18 k-points, cell with vacuum, 6 steps): 5 s on one H100 GPU.", "r²SCAN+rVV10 single point, 3 runs (42 atoms, cell with vacuum): from 5 s (15 k-points) to 5 s (20 k-points) on one H100 GPU, summing to 14 s.", "r²SCAN+rVV10 single point, 14 runs: from 13 s (7 atoms, 270 k-points) to 6.4 min (28 atoms, 98 k-points, cell with vacuum) on 4 vCPUs, summing to 36 min.", "r²SCAN+rVV10 single point, 3 runs: from 29 s (28 atoms, 32 k-points, cell with vacuum) to 91 s (42 atoms, 56 k-points, cell with vacuum) on 16 vCPUs (AMD EPYC), summing to 2.7 min.", "r²SCAN+rVV10 single point with band energies, 3 runs (cell with vacuum): from 60 s (28 atoms, 32 k-points, bands at 32 k-points) to 2.7 min (42 atoms, 20 k-points, bands at 20 k-points) on 16 vCPUs, summing to 5.2 min.", "HSE06 single point with band energies (7 atoms, 96 k-points, bands at 1 k-point): 17 s on 16 vCPUs (AMD EPYC).", "r²SCAN+rVV10 single point with band energies, 2 runs (7 atoms, bands at 1 k-point): 14 s (96 k-points) and 14 s (128 k-points) on 4 vCPUs (Intel Xeon).", "r²SCAN+rVV10 single point (42 atoms, 6 k-points, cell with vacuum): 12 s on 16 vCPUs (AMD EPYC).", "r²SCAN+rVV10 single point (21 atoms, 10 k-points, cell with vacuum): 62 s on 4 vCPUs (Intel Xeon).", "HSE06 single point, 2 runs (cell with vacuum): 82 s (21 atoms, 10 k-points) and 2.3 min (42 atoms, 6 k-points) on 16 vCPUs.", "HSE06 single point (28 atoms, 9 k-points, cell with vacuum): 16 min on 16 vCPUs (Intel Xeon).", "Together these used 13 vCPU-hours and 20 s of an H100.", "These runs were for 4 cuts of its faces together."]}}